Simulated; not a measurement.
{"formula": "Ca5V3O12(O2)", "space_group": "P6_3/m", "property": "magnetic moments under pressure", "method": {"name": "r²SCAN, from cells of slightly less and more volume with the shape and atoms relaxed, at 0 K", "program": "dft", "known_error": "In our tests of r²SCAN on three strongly magnetic metals, the net moment's fall with pressure was within 12% of the measured one in two of them, but three times too small in YFe₂, and in 29 crystals whose d ln m/d ln V was 1 or more, another meta-GGA found no magnetic order in half, and typically differed by a factor of two in the rest."}, "notes": ["The remaining notes are on the crystal's structure and ground state.", "r²SCAN can give a metal moments that are too large, or that the real one lacks, and can choose the wrong order."], "caution": "Some of these results are doubtful; see the notes after them.", "values": {"log_moment_slope_with_log_volume": null, "hydrostatic_bulk_modulus_GPa": 61.1}, "structure": {"cell": {"a": 9.866, "c": 6.912}, "sites": [["Ca", "4f", "1/3", "2/3", 0.0026], ["Ca", "6h", 0.2527, 0.0149, 0.25], ["V", "6h", 0.4058, 0.3754, 0.25], ["O", "4e", 0, 0, 0.095], ["O", "6h", 0.1651, 0.6635, 0.25], ["O", "6h", 0.5287, 0.1366, 0.25], ["O", "12i", 0.0883, 0.3421, 0.5548]], "relaxed_in": "r²SCAN", "starting_structure": "a guess, made by putting other elements into another crystal's structure, and relaxing or resizing it with learned potentials"}, "ground_state": {"method": "r²SCAN", "program": "dft", "energy_above_hull_meV_per_atom": 0, "magnetic_order": "ferromagnetic", "kind_of_order_is_decided_in_this_method": false}, "notes_on_the_results": {"notes": ["With 2% less and more volume (steps of 0.02 in ln V), and the shape and atoms relaxed, in the same magnetic order, the pressure changes by +1.25 and −1.19 GPa, which is a bulk modulus of 61.1 GPa. Each 1% of volume changes a by 0.53% and c by −0.06%.", "The moments are too weak for a slope, at 0.048 μB per atom. From the squeezed cell to the stretched one, the integral of the spin density's size is 0.048, 0.048 and 0.049 μB per atom.", "Its elastic constants didn't settle whether the structure is mechanically stable, and these results are for it with its symmetry kept.", "The remaining notes are on the crystal's structure and ground state.", "The magnetic order is undecided, since the lowest states are too close to rank with confidence.", "The crystal's O₂ or O₃ groups have unpaired electrons, which r²SCAN spreads into a band. The superoxides of K, Rb and Cs are really insulators (Kováčik et al., 2012, arXiv:1206.1423), and this crystal may well be one too."]}, "run_times": {"this_property": ["r²SCAN relaxation in a fixed cell, 5 runs (44 atoms, 175 k-points, spin-polarised): from 50 s (4 steps) to 2.1 min (6 steps) on 16 vCPUs (AMD EPYC), summing to 7.7 min."]}}